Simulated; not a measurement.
{"formula": "Li2CeBr6", "space_group": "P-31m", "property": "lattice thermal conductivity", "of": {"temperature_K": 600}, "method": {"name": "the phonons' Boltzmann equation with three-phonon, four-phonon and isotope scattering, and wave-like tunnelling between branches, on forces from r²SCAN+rVV10", "program": "The DFT code, phono3py 4.13 and FourPhonon 1.3, with our own scripts for the force constants", "known_error": "In our tests near 300 K, some in PBEsol, crystals that were too anharmonic for this method or had imaginary modes came out at 0.3 to 4 times the measured value."}, "notes": ["The crystal is taken as perfectly ordered, and any mixing of its elements on one kind of site, as in a solid solution, would usually lower the conductivity, and greatly if their masses differ widely.", "Wavevectors q are in the reciprocal axes of the conventional cell.", "The remaining notes are on the crystal's structure and ground state.", "r²SCAN leaves the 4f electron of trivalent Ce at the Fermi level, which can make an insulator a metal. A partly filled 4f shell has several states in r²SCAN, and a calculation can end in one that is up to 0.1 eV per atom above the lowest.", "The gap of a halide in r²SCAN+rVV10 is typically 25 to 35% too narrow, by our tests."], "caution": "Some of these results are doubtful; see the notes after them.", "values": {"conductivity_W_per_m_K": null}, "structure": {"cell": {"a": 6.838, "c": 6.28}, "sites": [["Li", "2c", "1/3", "2/3", 0], ["Ce", "1a", 0, 0, 0], ["Br", "6k", 0.3385, 0, 0.2464]], "relaxed_in": "r²SCAN+rVV10", "starting_structure": "a calculated one, made by putting other elements into a structure from the Materials Project or the Crystallography Open Database and relaxing it with the learned potential PET-OMat"}, "ground_state": {"method": "r²SCAN+rVV10", "program": "dft", "energy_above_hull_meV_per_atom": 0, "magnetic_order": "none"}, "notes_on_the_results": {"notes": ["The conductivity isn't settled, since in displacements as large as thermal motion's at 600 K the cubic forces are 34.1% of the harmonic ones, and we trust force constants of the lattice at rest only up to 30%. The fitted force constants give no imaginary phonon.", "Its phonons' widths are on average 39.1% of their frequencies, counting none as over 100%, where we trust this perturbation theory only up to 8%. Much of the heat would pass by tunnelling between modes, which this method overestimates in a crystal of weakly bound layers, chains or molecules. The solution itself came to 0.42 W/(m K), as a mean over directions. That and the figures below may be far off, and count as no values. In our tests, crystals that were too anharmonic mostly came out at 0.4 to 0.9 times their measured conductivities, but CuI at 4 times. The force constants were fitted to the forces in 100 randomly displaced supercells, with Born charges found by perturbation theory with r²SCAN.", "By direction, the solution came to 0.49 W/(m K) in the plane of a and b, and 0.28 along c. The lowest isn't settled, since much of it is tunnelling between modes, which this method overestimates across weakly bound layers or chains.", "The heat capacity is 1.45 MJ/(m³ K). In displacements as large as classical thermal motion's, the cubic forces are 34% of the harmonic ones. The strongest bonds set that figure, which says little of a loosely held atom. Over all the modes, most of which carry little heat, the phonons' widths are on average 39.1% of their frequencies. Four-phonon collisions make 22% of the scattering of those that carry the heat.", "Half of the heat is carried by phonons below 25 cm⁻¹, and nine tenths below 61, in a spectrum that reaches 285 and whose widest gap runs from 103 to 134. Half is carried by free paths of over 5.2 nm, in modes that hold 1.2% of the heat capacity. Half is carried by phonons that are faster than 1.5 km/s, and half by those that live longer than 3.2 ps. These medians follow whichever modes still carry the heat, so more scattering can raise them.", "By frequency, in steps of 10 cm⁻¹ from zero, the shares of the heat are 5, 31, 24, 17, 8, 5, 2, 3 and 2%, with 3% above 90. By branch, counted from the lowest at each wavevector, the first 6 carry 29, 28, 28, 2, 2 and 2%, and the other 21 together 9%.", "These are the 8 modes with the largest shares of the heat on this mesh of 1,331 wavevectors, each with its number of equivalent wavevectors, its frequency, speed and lifetime, and their joint share: branch 3 at q = (1/11, 0, 0), ×6, 15 cm⁻¹, 2.9 km/s, 11 ps, 4.9%; branch 3 at q = (1/11, 0, 1/11), ×12, 17 cm⁻¹, 2.6 km/s, 6.9 ps, 4.1%; branch 2 at q = (1/11, 0, 1/11), ×12, 11 cm⁻¹, 1.6 km/s, 16 ps, 3.8%; branch 1 at q = (1/11, 0, 1/11), ×12, 10 cm⁻¹, 1.6 km/s, 13 ps, 3.1%; branch 2 at q = (1/11, 0, 0), ×6, 9 cm⁻¹, 1.7 km/s, 15 ps, 2.4%; branch 3 at q = (0, 0, 1/11), ×2, 11 cm⁻¹, 2.3 km/s, 21 ps, 2.0%; branch 1 at q = (1/11, 0, 0), ×6, 6 cm⁻¹, 1.1 km/s, 24 ps, 1.6%; branch 2 at q = (1/11, 0, 2/11), ×12, 17 cm⁻¹, 1.7 km/s, 6.6 ps, 1.3%. The modes nearest Γ also stand for the longer waves that the mesh misses, so their shares, and those of the lowest frequencies, depend on the mesh. The four-phonon rates are sampled at random, so the lifetime and share of a mode that is scattered mostly that way can be far off.", "It would be 19% higher without four-phonon scattering, the same with one isotope of each element, and 1% lower by relaxation times, which treat every collision as resisting the flow. Tunnelling between modes gives 38% of it, or 0.16 W/(m K), which is left out of the shares of the heat above. Our own correction for the longest sound waves, which phono3py's mesh samples poorly, gives 6% of the conductivity. In grains of 100 nm, whose walls scatter every phonon, it is 0.40 W/(m K), or 95% as much. That includes 0.16 W/(m K) of tunnelling, which was calculated again with the walls' scattering added to the modes' widths. Of the heat in those grains, tunnelling aside, half is carried below 27 cm⁻¹ and nine tenths below 65, and the lowest three branches carry 83%. Tunnelling isn't calculated again for the mean values without four-phonon scattering and with one isotope of each element, but is held at 0.16 W/(m K).", "By the fitted force constants, the lowest optical mode at Γ is 54 cm⁻¹, with 67% of its kinetic energy on Br and 30% on Ce; and the lowest mode of the waves that double the cell, at A, is 20 cm⁻¹, moving the atoms mostly perpendicular to c, with 75% of its kinetic energy on Br and 23% on Ce. Under 40 cm⁻¹ the fit can be off by tens of cm⁻¹, and can hide a weak instability. A mode can be low because its atoms are heavy, so these shares needn't show which atom is held most loosely.", "At 600 K its phonons are strongly damped. Heat then also shifts their frequencies, which is left out, and can change the value by a third or more.", "A separate calculation of its harmonic spectrum, by frozen waves, found no imaginary mode at its own wavevectors.", "The remaining notes are on the crystal's structure and ground state.", "Its Ce comes out tetravalent, with no moment, which is doubtful in a compound without N, O, F or Cl: in our tests Ce was trivalent in all 30 such compounds that had a gap and a measured structure, though most of their formulas ask for that. So the real crystal, if it exists, may have moments on Ce, and then a narrower gap or none, whatever the method's usual error."]}, "run_times": {"this_property": ["Drawing of randomly displaced supercells: 1 s on 4 vCPUs (AMD EPYC).", "r²SCAN+rVV10 single point, 100 runs: from 5 s (27 atoms, 12 k-points) to 26 s (45 atoms, 2×2×2 k-mesh) on 16 vCPUs, summing to 24 min.", "r²SCAN+rVV10 single point, 4 runs (27 atoms, 2×2×2 k-mesh): 21 to 30 s each on 4 vCPUs (Intel Xeon), summing to 97 s.", "r²SCAN DFPT permittivity and Born charges with their ground state (9 atoms, 96 k-points, 96-point k-mesh for the field's response in a reduced basis, 360-point k-mesh for the sum of the electric susceptibility): 2.2 min on 16 vCPUs (Intel Xeon).", "phono3py and FourPhonon, phonon Boltzmann transport with three-phonon scattering and randomly sampled four-phonon processes, after a fit of force constants to given forces (9 atoms, 1,331 three-phonon q-points): 3.7 min on 16 vCPUs (Intel Xeon).", "Together these used 8.1 vCPU-hours."]}}